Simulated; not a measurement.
{"formula": "AgIn5Te8", "space_group": "P-42m", "property": "Seebeck coefficient against doping and temperature", "of": {"carriers": "electrons"}, "method": {"name": "Boltzmann equation at a constant relaxation time, on r²SCAN's bands with spin–orbit coupling and without rVV10", "program": "The DFT code and BoltzTraP2 26.3.1", "known_error": "In our tests on 18 doped crystals with gaps under 1 eV in r²SCAN, it missed 76 measured coefficients by 24 μV/K in the median, and nine in ten by under 100. Our checks add no k-points between the lines that a note describes, so a value can occasionally be off by several times what they show, above all where many bands cross near an edge, as in a supercell."}, "notes": ["Each mass is that of one parabolic band with as many electrons and the same conductivity or Seebeck coefficient. Those are of the electrons alone, and count the undoped crystal's own among them.", "The values without an axis are for grains of all orientations side by side.", "While one sign of carrier conducts, the coefficient depends on how the relaxation time changes with energy, and not on its length. The second set of values has scattering in proportion to the density of states, which in doped crystals missed measurements by more, nearly always falling short, and sometimes had the wrong sign.", "Doping only moves the Fermi level in the static crystal's bands, which is crude at 10²¹ per cm³. Phonon drag and polarons are left out, and whether the crystal can be so doped or so heated isn't calculated.", "The remaining notes are on the crystal's structure and ground state.", "r²SCAN+rVV10 puts Cu's and Ag's filled d levels too high, so such a compound's gap is typically 0.6 to 1.1 eV too narrow, and can close.", "With spin–orbit coupling a gap in r²SCAN+rVV10 is usually too narrow, so it needn't be nearer the real one than the gap without."], "caution": "Some of these results are doubtful; see the notes after them.", "structure": {"cell": {"a": 6.23, "c": 12.595}, "sites": [["Ag", "1a", 0, 0, 0], ["In", "1b", 0.5, 0.5, 0.5], ["In", "4m", 0, 0.5, 0.244], ["Te", "4n", 0.2232, 0.2232, 0.3877], ["Te", "4n", 0.2727, 0.2727, 0.8883]], "relaxed_in": "r²SCAN+rVV10", "starting_structure": "a calculated one from the Materials Project"}, "values": {"net_doping_per_cm3": [1e+18, 1e+19, 1e+20, 1e+21], "seebeck_coefficient_microvolt_per_K": {"300 K": [-235, -116, -65, null], "600 K": [-396, -232, -131, -68], "900 K": [-354, -328, -191, -92]}, "seebeck_coefficient_with_scattering_by_density_of_states_microvolt_per_K": {"300 K": [-161, -11, -6, null], "600 K": [-264, -89, -8, -5], "900 K": [-293, -164, -33, -4]}, "seebeck_coefficient_by_axis_microvolt_per_K": {"a": {"300 K": [-234, -113, -66, null], "600 K": [-394, -231, -134, -72], "900 K": [-332, -330, -197, -97]}, "c": {"300 K": [-239, -124, -62, null], "600 K": [-402, -235, -122, -54], "900 K": [-415, -323, -176, -75]}}, "conductivity_over_relaxation_time_1e18_per_ohm_m_s": {"300 K": [0.21, 1.7, 10, null], "600 K": [0.15, 1.3, 9.3, 55], "900 K": [0.22, 1.0, 8.2, 51]}, "conductivity_over_relaxation_time_by_axis_1e18_per_ohm_m_s": {"a": {"300 K": [0.24, 1.8, 11, null], "600 K": [0.16, 1.4, 10, 64], "900 K": [0.24, 1.1, 9.0, 60]}, "c": {"300 K": [0.17, 1.4, 8.9, null], "600 K": [0.12, 1.1, 7.9, 37], "900 K": [0.17, 0.85, 6.6, 34]}}, "undoped_seebeck_coefficient_microvolt_per_K": {"300 K": -589, "600 K": -372, "900 K": -275}, "undoped_seebeck_coefficient_with_scattering_by_density_of_states_microvolt_per_K": {"300 K": -922, "600 K": -477, "900 K": -314}, "undoped_seebeck_coefficient_by_axis_microvolt_per_K": {"a": {"300 K": -546, "600 K": -333, "900 K": -236}, "c": {"300 K": -722, "600 K": -486, "900 K": -397}}, "undoped_conductivity_over_relaxation_time_1e18_per_ohm_m_s": {"300 K": 9.5e-06, "600 K": 0.011, "900 K": 0.16}, "undoped_conductivity_over_relaxation_time_by_axis_1e18_per_ohm_m_s": {"a": {"300 K": 1.1e-05, "600 K": 0.012, "900 K": 0.18}, "c": {"300 K": 6.9e-06, "600 K": 0.0081, "900 K": 0.12}}, "undoped_carriers_of_each_sign_per_cm3": {"300 K": 34000000000000.0, "600 K": 5.8e+16, "900 K": 1.2e+18}, "fermi_level_above_the_conduction_band_bottom_eV": {"300 K": [0.01, 0.11, 0.26, null], "600 K": [-0.08, 0.05, 0.23, 0.5], "900 K": [-0.17, -0.03, 0.18, 0.48]}, "conductivity_mass_in_electron_masses": {"300 K": [0.13, 0.17, 0.28, null], "600 K": [0.19, 0.21, 0.3, 0.51], "900 K": [0.26, 0.28, 0.34, 0.55]}, "seebeck_mass_in_electron_masses": {"300 K": [0.13, 0.2, 0.48, null], "600 K": [0.24, 0.29, 0.54, 1.2], "900 K": [0.41, 0.44, 0.64, 1.1]}, "highest_power_factor_over_relaxation_time_1e10_W_per_m_K2_s": {"300 K": 7.9, "600 K": 26, "900 K": 46}, "doping_at_that_power_factor_per_cm3": {"300 K": 8e+20, "600 K": 8e+20, "900 K": 7e+20}, "seebeck_coefficient_at_that_power_factor_microvolt_per_K": {"300 K": -41, "600 K": -76, "900 K": -109}, "with_a_coefficient_of_at_least_100_microvolt_per_K": {"highest_power_factor_over_relaxation_time_1e10_W_per_m_K2_s": {"300 K": 2.9, "600 K": 22}, "doping_at_that_power_factor_per_cm3": {"300 K": 2e+19, "600 K": 3e+20}, "seebeck_coefficient_at_that_power_factor_microvolt_per_K": {"300 K": -100, "600 K": -100}}, "gap_of_these_bands_eV": 0.58}, "ground_state": {"method": "r²SCAN+rVV10", "program": "dft", "energy_above_hull_meV_per_atom": 0, "magnetic_order": "none"}, "notes_on_the_results": {"notes": ["The undoped crystal's own electrons and holes change the coefficient by 10 μV/K or more up to 10¹⁸ per cm³ at 900 K, and the second set's often at heavier doping and lower temperature too. Those values hang on the gap, and on giving electrons and holes the same relaxation time. r²SCAN usually makes a gap too narrow. HSE06 gives these bands a gap of 0.90 eV.", "The bands have a gap of 0.58 eV, against a gap of 0.76 eV without spin–orbit coupling.", "The sums count the calculated bands' states within 1.2 eV of the band edges, with BoltzTraP2's limit on the Fermi function's argument (fd._FD_XMAX) set to 60. For the second set, our script finds the mean squared velocity at each energy in bins of 0.005 meV, on up to eight randomly shifted k-meshes.", "BoltzTraP2 interpolated the bands from 464 k-points that symmetry leaves distinct, and misses further points near the edges by about 1 meV. The crystal's lattice planes lie up to 12.6 Å apart, so each k-point near a band edge was put on a line of 16 across the zone, at right angles to those planes. As a check, the sums were repeated with lines of half as many, and with a Fourier series that is smoother from one line to the next, each time with other random shifts. That changes the given tables of Seebeck coefficients and conductivities by 1% or less, with a coefficient's size taken as at least 86 μV/K and at most 500.", "The undoped values hang on the gap, and the coefficient above all on the assumption that electrons and holes have the same relaxation time. At 300 and 600 K they hold only for a perfect crystal, since a real one's defects can outnumber so few carriers.", "A null Seebeck coefficient at one doping is where the Fermi level would lie over 0.5 eV beyond the gap, which wasn't calculated.", "The highest power factor is sought among the dopings of 10¹⁷ to 10²¹ per cm³ that give the coefficient the carriers' own sign, and leave the Fermi level within 0.5 eV of the gap. At 300 and 600 K its coefficient is under 100 μV/K in size, so the carriers' own conduction of heat would leave a poor thermoelectric."]}, "run_times": {"this_property": ["r²SCAN single point, 2 runs (14 atoms): 14 s (18 k-points) and 28 s (72 k-points) on 4 vCPUs (AMD EPYC).", "r²SCAN single point with band energies, 2 runs (14 atoms, 72 k-points): 17 s (bands at 24 k-points) and 23 s (bands at 45 k-points) on 16 vCPUs (AMD EPYC).", "r²SCAN+SOC single point with band energies (14 atoms, 75 k-points, bands at 16 k-points): 2.2 min on 4 vCPUs (Intel Xeon 6975P-C).", "r²SCAN+SOC single point with band energies, 4 runs (14 atoms, 75 k-points): from 93 s (bands at 70 k-points) to 12 min (bands at 160 k-points) on 16 vCPUs, summing to 25 min.", "r²SCAN+SOC single point with band energies (14 atoms, 75 k-points, bands at 19 k-points): 4 s on one H100 GPU.", "BoltzTraP2, band interpolation and Boltzmann transport, 3 runs (14 atoms, 18 bands): from 13 s (281 irreducible k-points) to 17 s (464 irreducible k-points) on 4 vCPUs (AMD EPYC), summing to 45 s.", "Together these used 7.0 vCPU-hours and 4 s of an H100."]}}